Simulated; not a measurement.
{"formula": "Ba6CeO8", "space_group": "Fm-3m", "property": "lattice thermal conductivity", "of": {"temperature_K": 300}, "method": {"name": "the phonons' Boltzmann equation with three-phonon, four-phonon and isotope scattering, and wave-like tunnelling between branches, on forces from r²SCAN", "program": "The DFT code, phono3py 4.13 and FourPhonon 1.3, with our own scripts for the force constants", "known_error": "In our test of r²SCAN near 300 K on 7 crystals with such strongly damped phonons, it was typically a factor of 1.4 from the measured value, and mostly too low."}, "notes": ["The crystal is taken as perfectly ordered, and any mixing of its elements on one kind of site, as in a solid solution, would usually lower the conductivity, and greatly if their masses differ widely.", "The conductivity is a mean over directions, for the perfect lattice as it is at 0 K, whether or not that survives to this temperature.", "The force constants were fitted to the forces in 42 randomly displaced supercells, with Born charges found by perturbation theory with r²SCAN.", "The strongest bonds set the cubic forces' share, which says little of a loosely held atom.", "The carriers' medians are weighted by the heat that each mode carries, and that of the free path needn't be the product of the other two. These medians follow whichever modes still carry the heat, so more scattering can raise them.", "Branches are counted from the lowest at each wavevector.", "The phonons' mesh has 729 wavevectors, and a listed mode's share of the heat is that of all its equivalent wavevectors together. The modes nearest Γ also stand for the longer waves that the mesh misses, so their shares, and those of the lowest frequencies, depend on the mesh. The four-phonon rates are sampled at random, so the lifetime and share of a mode that is scattered mostly that way can be far off.", "Tunnelling between branches is in the conductivity, and is left out of the shares of the heat and of the medians.", "Wavevectors q are in the reciprocal axes of the conventional cell.", "The remaining notes are on the crystal's structure and ground state.", "The gap in r²SCAN is typically 20 to 30% too narrow, by our tests."], "caution": "Some of these results are doubtful; see the notes after them.", "structure": {"cell": {"a": 10.917}, "sites": [["Ba", "24d", 0, 0.25, 0.25], ["Ce", "4a", 0, 0, 0], ["O", "8c", 0.25, 0.25, 0.25], ["O", "24e", 0.2093, 0, 0]], "relaxed_in": "r²SCAN", "starting_structure": "a calculated one from the Alexandria database"}, "values": {"conductivity_W_per_m_K": 1.7, "isotopically_pure_conductivity_W_per_m_K": 1.7, "conductivity_in_100_nm_grains_W_per_m_K": 1.4, "frequency_below_which_heat_is_carried_in_100_nm_grains_cm-1": {"50%": 59, "90%": 328}, "percent_of_heat_by_the_lowest_three_branches_in_100_nm_grains": 33, "lattice_thermal_diffusivity_mm2_per_s": 0.99, "isochoric_heat_capacity_MJ_per_m3_K": 1.75, "heat_carriers": {"median_free_path_nm": 7.7, "median_speed_km_per_s": 2.4, "median_lifetime_ps": 4.1, "percent_of_heat_capacity_that_carries_half_the_heat": 1.2}, "frequency_below_which_heat_is_carried_cm-1": {"50%": 50, "90%": 309}, "percent_of_heat_by_frequency_cm-1": {"0 to 50": 50, "50 to 100": 24, "100 to 150": 7, "150 to 200": 3, "200 to 250": 3, "250 to 300": 2, "300 to 350": 4, "350 to 400": 4, "over 400": 2}, "percent_of_heat_by_branch": {"1": 12, "2": 20, "3": 12, "4": 7, "5": 3, "6": 13, "7 to 45": 33}, "modes_that_carry_the_most_heat": [{"branch": 2, "at": "q = (2/9, 2/9, 0)", "equivalent_wavevectors": 12, "frequency_cm-1": 24, "speed_km_per_s": 2.5, "lifetime_ps": 47, "percent_of_heat": 6.0}, {"branch": 3, "at": "q = (1/9, 1/9, 1/9)", "equivalent_wavevectors": 8, "frequency_cm-1": 28, "speed_km_per_s": 4.6, "lifetime_ps": 14, "percent_of_heat": 5.3}, {"branch": 1, "at": "q = (2/9, 0, 0)", "equivalent_wavevectors": 6, "frequency_cm-1": 17, "speed_km_per_s": 2.4, "lifetime_ps": 70, "percent_of_heat": 5.1}, {"branch": 2, "at": "q = (2/9, 0, 0)", "equivalent_wavevectors": 6, "frequency_cm-1": 17, "speed_km_per_s": 2.4, "lifetime_ps": 70, "percent_of_heat": 5.1}, {"branch": 6, "at": "q = (1/3, 1/9, 1/9)", "equivalent_wavevectors": 24, "frequency_cm-1": 51, "speed_km_per_s": 4.0, "lifetime_ps": 5.5, "percent_of_heat": 3.4}, {"branch": 1, "at": "q = (1/9, 1/9, 1/9)", "equivalent_wavevectors": 8, "frequency_cm-1": 15, "speed_km_per_s": 2.4, "lifetime_ps": 31, "percent_of_heat": 3.2}, {"branch": 2, "at": "q = (1/9, 1/9, 1/9)", "equivalent_wavevectors": 8, "frequency_cm-1": 15, "speed_km_per_s": 2.4, "lifetime_ps": 31, "percent_of_heat": 3.2}, {"branch": 6, "at": "q = (2/9, 2/9, 0)", "equivalent_wavevectors": 12, "frequency_cm-1": 44, "speed_km_per_s": 4.1, "lifetime_ps": 7.5, "percent_of_heat": 2.7}], "heat_capacity_weighted_anharmonic_linewidth_percent_of_frequency": 6.8, "cubic_forces_at_classical_thermal_displacements_percent_of_harmonic": 18, "four_phonon_percent_of_heat_carrying_phonons_scattering": 16, "tunnelling_percent_of_conductivity": 20}, "ground_state": {"method": "r²SCAN", "program": "dft", "energy_above_hull_meV_per_atom": 21, "magnetic_order": "none"}, "notes_on_the_results": {"notes": ["The conductivity would be 20% higher without four-phonon scattering, and unchanged in the relaxation-time approximation.", "Our own correction for the longest sound waves, which phono3py's mesh samples poorly, gives 10% of the conductivity.", "The grains' walls are taken to scatter every phonon. The conductivity in grains includes 0.36 W/(m K) of tunnelling, which was calculated again with the walls' scattering added to the modes' widths.", "Tunnelling isn't calculated again for the mean values without four-phonon scattering and with one isotope of each element, but is held at 0.35 W/(m K).", "By the fitted force constants, the lowest optical mode at Γ is 28 cm⁻¹, with 98% of its kinetic energy on Ba; and the lowest mode of the waves that double the cell, at X, is 35 cm⁻¹, moving the atoms mostly across the wavevector, with 100% of its kinetic energy on Ba. Under 40 cm⁻¹ the fit can be off by tens of cm⁻¹, and can hide a weak instability. A mode can be low because its atoms are heavy, so these shares needn't show which atom is held most loosely.", "At 300 K its phonons are strongly damped. Heat then also shifts their frequencies, which is left out, and can change the value by a third or more.", "A separate calculation of its harmonic spectrum, by frozen waves, found no imaginary mode at its own wavevectors."]}, "run_times": {"this_property": ["Drawing of randomly displaced supercells: 1 s on 4 vCPUs (AMD EPYC).", "r²SCAN single point, 46 runs: from 12 s (60 atoms, 2 k-points) to 89 s (75 atoms, 2 k-points) on 4 vCPUs, summing to 24 min.", "r²SCAN DFPT permittivity and Born charges with their ground state (15 atoms, 4×4×4 k-mesh, 4×4×4 k-mesh for the field's response in a reduced basis, 8×8×8 k-mesh for the sum of the electric susceptibility): 74 s on 16 vCPUs (AMD EPYC).", "phono3py and FourPhonon, phonon Boltzmann transport with three-phonon scattering and randomly sampled four-phonon processes, after a fit of force constants to given forces (15 atoms, 729 three-phonon q-points): 1.7 min on 16 vCPUs (AMD EPYC).", "Together these used 2.4 vCPU-hours."]}}